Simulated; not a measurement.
{"material": "amorphous Ti₅₁Hf₂₆Nb₁₈Al₅", "nominal_atomic_percent": {"Al": 5.0, "Hf": 26.0, "Nb": 18.0, "Ti": 51.0}, "how_its_cells_were_made": "The learned potential PET-MAD-S 1.6 cooled 6 melts of about 100 atoms (starting temperature 2300 to 2600 K) at 28 to 250 K/ps, with its pressure corrected to DFT's, to 45% of their starting temperature, and then to 300 K in a few ps. VASP, in r²SCAN at one k-point, without spin, then relaxed each glass's atoms and volume at 0 K. So fast a quench leaves more disorder than a real glass has, and the composition may really crystallise or unmix.", "cell": "Number 3 of 6. One cell's values scatter about the glass's.", "atoms_in_the_cell": {"Al": 5, "Hf": 25, "Nb": 17, "Ti": 49}, "structure": {"method": "A learned potential's quench, relaxed in r²SCAN by VASP.", "cubic_cell_side_angstrom": 12.152, "positions_angstrom": {"Al": [[6.03, 4.95, 1.55], [8.23, 0.77, 3.1], [7.72, 1.47, 5.75], [8.42, 1.03, 9.72], [8.98, 7.53, 9.96]], "Hf": [[1.71, 9.1, 5.64], [1.85, 7.02, 10.63], [9.21, 0.59, 0.26], [8.42, 4.69, 9.16], [8.94, 8.13, 3.65], [4.72, 4.59, 6.25], [6.89, 8.11, 6.05], [6.82, 6.1, 11.32], [2.38, 5.09, 8.53], [2.59, 0.22, 5.88], [11.06, 9.19, 8.76], [9.63, 2.49, 7.61], [7.89, 10.77, 5.18], [2.39, 9.26, 8.57], [5.42, 0.05, 3.82], [6.27, 3.08, 3.81], [6.5, 6.03, 4.08], [1.47, 2.7, 1.55], [6.26, 0.64, 0.9], [5.18, 4.52, 9.38], [11.45, 4.59, 6.52], [6.89, 2.99, 11.29], [4.1, 7.54, 1.26], [2.22, 6.1, 5.5], [4.38, 2.74, 1.18]], "Nb": [[10.27, 0.44, 5.09], [1.77, 9.03, 0.57], [9.19, 8.23, 0.59], [1.6, 5.6, 1.22], [0.07, 1.35, 11.7], [0.05, 1.42, 7.02], [1.83, 0.54, 9.48], [2.95, 10.2, 3.19], [8.97, 10.48, 10.45], [9.53, 6.9, 7.14], [11.08, 0.29, 9.68], [0.44, 11.49, 4.35], [9.61, 5.43, 11.86], [1.81, 7.5, 3.06], [10.93, 10.35, 0.31], [11.99, 9.23, 3.0], [6.66, 6.77, 8.41]], "Ti": [[0.56, 2.05, 4.32], [10.49, 9.57, 5.82], [0.24, 3.04, 9.02], [1.89, 3.43, 6.21], [11.15, 5.7, 9.38], [4.19, 7.9, 4.31], [5.52, 9.41, 8.64], [7.63, 4.39, 6.39], [3.06, 2.31, 8.07], [9.94, 10.77, 3.04], [4.67, 1.61, 10.18], [4.75, 10.16, 5.98], [6.3, 11.57, 10.47], [5.01, 1.57, 6.2], [6.16, 9.46, 3.51], [3.04, 0.35, 12.14], [7.71, 10.44, 1.43], [0.24, 4.76, 3.69], [10.83, 3.77, 1.58], [3.66, 5.16, 2.99], [3.81, 10.23, 10.77], [0.19, 4.73, 11.48], [4.08, 11.7, 8.3], [8.69, 5.62, 2.16], [8.23, 3.03, 1.51], [0.85, 11.52, 1.44], [11.51, 7.79, 11.39], [3.85, 5.14, 11.85], [2.85, 0.67, 2.81], [9.61, 3.01, 4.22], [6.75, 11.81, 7.68], [4.54, 7.49, 10.41], [6.84, 7.69, 1.6], [9.59, 5.54, 4.66], [3.38, 2.79, 4.18], [0.39, 11.11, 7.33], [9.64, 11.66, 7.61], [11.01, 1.18, 2.44], [11.65, 7.15, 5.01], [0.84, 10.49, 10.7], [6.71, 9.03, 11.26], [2.39, 2.99, 10.85], [11.26, 6.75, 1.92], [8.29, 9.42, 8.02], [4.77, 10.32, 1.16], [10.16, 3.0, 10.94], [0.54, 7.11, 7.63], [6.63, 2.38, 8.19], [4.12, 7.31, 7.37]]}}, "density": {"method": "The volume that VASP's r²SCAN gave after the learned potential's quench.", "known_error": "Against 31 measured amorphous metals it was 3% high on average, and its root-mean-square error in a change was 9%.", "g_per_cm3": 7.89}, "resistivity": {"method": "Calculated by the Kubo–Greenwood formula, in r²SCAN without spin, by our plane-wave PAW DFT code, at 500 eV on a shifted 3×3×3 mesh. The formula's delta function is broadened to a half-width of 0.1 eV at 1/e of its height. The conductivity is averaged over the axes. The structure is VASP's relaxed one, with no thermal motion, so the temperature enters only by the Fermi function. Spin–orbit coupling, localisation beyond the cell, and a real sample's impurities, voids and surfaces are left out.", "known_error": "It narrowly missed our bar on 93 measured amorphous metals with under 40% of Mn, Fe and Co. It was about 10% low on average, and the root-mean-square error of the logarithm was 26% (32% among films), against 53% for one constant. By a split made afterwards, the 71 that are based on transition metals give 21% against 28%, with 83% of clearly different pairs in the right order, where our bar is 85%. All ten that measure over 300 µΩ cm came out at 0.4 to 0.7 of that. Only one of the 93 held nitrogen, and none was a boride or phosphide of an early transition metal.", "cautions": ["Some of these results are doubtful; see the notes after them."], "at_300_k_microohm_cm": 175.0, "at_other_broadenings_microohm_cm": {"0.05 eV": 185.0, "0.2 eV": 170.0, "0.4 eV": 160.0}, "notes_on_the_results": {"cautions": ["In this cell, the program found no broadening at which the conductivity is level at 300 K.", "Among the checked alloys that were calculated at 100 to 200 µΩ cm, one constant did as well as this method (22%), so a small difference from another such alloy may not be real."]}}, "density_of_states": {"method": "Our sums over the same levels, in r²SCAN without spin, by our plane-wave PAW DFT code, each broadened by exp(−x²/s²) with s = 0.15 eV, and counting both spins.", "known_error": "It wasn't checked against measurements. A measured Sommerfeld coefficient is larger than the bare one, by the electrons' coupling to vibrations and spins.", "at_the_fermi_level_per_ev_and_atom": 1.1}, "run_times": ["r²SCAN ground state and Kubo–Greenwood sums in our DFT code (96 atoms): 381 s on 16 vCPUs (AMD EPYC)."]}